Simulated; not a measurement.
{"formula": "Sr6CaZr(BO3)6", "space_group": "R-3", "property": "quasiparticle band gap", "method": {"name": "G₀W₀ from r²SCAN, without phonons or spin–orbit coupling, but for the values that name the coupling", "program": "dft", "known_error": "In our tests on 47 oxides of early transition metals, G₀W₀ from r²SCAN was nearly always too wide: by 0.3 eV on average against ten band gaps, and by 1.2 against 37 edges of absorption. With Ti, V or Cr that is probably partly because our basis is incomplete."}, "notes": ["For the gap with spin–orbit coupling, each band edge is moved as the coupling moves it in r²SCAN.", "Excitons absorb light below this gap: by some tens of meV in a covalent semiconductor, by up to several tenths of an eV in an oxide, and by 1 to 4 eV where molecular ions or separate groups, such as NO₂⁻ or VO₄³⁻, hold them.", "The DFT code gives the quasiparticle levels, and our own scripts extrapolate them in plane waves and k-points and interpolate them onto a denser mesh of k-points.", "Coordinates of k are in the reciprocal axes of the conventional cell."], "caution": "Some of these results are doubtful; see the notes after them.", "values": {"band_gap_eV": 7.4, "gap_type": "indirect, but nearly direct", "valence_top_at": "zone-boundary point k = (0, 1, 0.5)", "conduction_bottom_at": "Γ", "least_direct_gap_eV": 7.43, "least_direct_gap_at": "Γ", "numerical_error_eV": 0.09, "quasiparticle_weight_at_valence_top": 0.79, "quasiparticle_weight_at_conduction_bottom": 0.82, "gap_between_the_same_states_in_r²SCAN_eV": 4.88, "gap_between_the_same_states_with_bare_exchange_eV": 16.0, "band_gap_with_spin_orbit_eV": 7.39, "least_direct_gap_with_spin_orbit_eV": 7.41}, "structure": {"cell": {"a": 12.298, "c": 9.349}, "sites": [["Sr", "18f", 0.0365, 0.4664, 0.3133], ["Ca", "3a", 0, 0, 0], ["Zr", "3b", 0, 0, 0.5], ["B", "18f", 0.0598, 0.1968, 0.2371], ["O", "18f", 0.006, 0.264, 0.1906], ["O", "18f", 0.0353, 0.8673, 0.1531], ["O", "18f", 0.0449, 0.1601, 0.3819]], "relaxed_in": "r²SCAN", "starting_structure": "a calculated one from the Materials Cloud three-dimensional crystals database, as copied in the data set Massive Atomic Diversity"}, "ground_state": {"method": "r²SCAN", "program": "dft", "energy_above_hull_meV_per_atom": 0, "band_gap_eV": 4.86, "magnetic_order": "none"}, "notes_on_the_results": {"notes": ["Other k-points, in another valley or along a flat band, lie so near an edge in energy that whether the gap is direct is too close to tell. Taken at face value, the valence band is about as high at the zone-boundary point k = (0.5, 0.5, 0) as at the zone-boundary point k = (0, 1, 0.5).", "In r²SCAN the valence-band top is at a point near k = (0.67, −0.56, 0.17), where G₀W₀'s band is too near its own top to tell which is higher.", "On 16 k-points, with the screening and the empty bands cut off at 100 eV, G₀W₀'s gap is an unconverged 7.00 eV. Extrapolating the mesh, from 8 and 16 points, changes that by −0.01 eV. Extrapolating the basis, by runs with harder PAW files and cutoffs of up to 260 eV on a coarser mesh, and by a remainder that is fitted to higher cutoffs in small cells, changes it by +0.41 eV. The numerical error is about ±0.09 eV, mostly from the basis.", "Spin–orbit coupling changes r²SCAN's gap by under 0.02 eV."]}, "run_times": {"this_property": ["G₀W₀@r²SCAN quasiparticle energies with their ground state, 3 runs (32 atoms): from 19 s (2×2×2 k-mesh, 1,031 bands, 100 eV screening cutoff) to 63 s (1 k-point, 3,990 bands, 260 eV screening cutoff) on 16 vCPUs, summing to 1.8 min.", "G₀W₀@r²SCAN quasiparticle energies with their ground state, 3 runs (32 atoms, 1 k-point): from 15 s (1,031 bands, 100 eV screening cutoff) to 54 s (2,068 bands, 165 eV screening cutoff) on 4 vCPUs (AMD EPYC), summing to 96 s.", "r²SCAN single point with band energies, 2 runs (32 atoms, 3×3×3 k-mesh, bands at 2 k-points): 9 to 11 s each on 4 vCPUs (AMD EPYC).", "r²SCAN+SOC single point with band energies (32 atoms, 3×3×3 k-mesh, with a search for the band edges over many further k-points): 22 s on 16 vCPUs (AMD EPYC).", "Together these used 43 vCPU-minutes."]}}